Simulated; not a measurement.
{"material": "amorphous Si₅₂B₄₈ oxide", "nominal_atomic_percent": {"B": 17.39, "O": 63.77, "Si": 18.84}, "how_its_cells_were_made": "The learned potential PET-MAD-S 1.6 cooled 6 melts of about 101 atoms (starting temperature 4300 to 4500 K) at 120 K/ps, with its pressure corrected to DFT's, to 45% of their starting temperature, and then to 300 K in a few ps. VASP, in r²SCAN+rVV10 without spin, then relaxed each glass's atoms and volume at 0 K. Springs kept the hot anions from pairing. So fast a quench leaves more disorder than a real glass has, and the composition may really crystallise or unmix.", "cell": "Number 4 of 6. One cell's values scatter about the glass's.", "atoms_in_the_cell": {"B": 18, "O": 65, "Si": 19}, "structure": {"method": "A learned potential's quench, last relaxed in r²SCAN+rVV10 by our DFT code.", "cubic_cell_side_angstrom": 11.524, "positions_angstrom": {"B": [[10.07, 0.42, 3.87], [6.21, 6.59, 0.67], [3.51, 8.75, 10.0], [9.21, 0.62, 11.04], [8.75, 2.93, 0.41], [10.74, 6.79, 0.53], [10.78, 4.06, 6.22], [10.4, 2.89, 4.1], [9.96, 6.33, 7.01], [6.29, 0.6, 2.21], [1.29, 3.0, 7.13], [9.48, 9.63, 3.28], [6.72, 3.09, 10.4], [3.43, 10.95, 8.73], [4.22, 3.46, 4.01], [5.38, 7.07, 9.87], [1.74, 8.62, 5.39], [2.7, 7.76, 3.22]], "O": [[9.0, 8.77, 2.36], [5.85, 10.89, 10.53], [2.46, 7.81, 4.57], [9.51, 1.83, 0.08], [11.12, 6.91, 7.36], [6.85, 9.02, 4.05], [6.87, 5.13, 7.15], [0.47, 8.62, 9.14], [6.29, 6.8, 10.85], [4.29, 10.66, 7.72], [0.48, 0.14, 9.74], [4.74, 3.76, 7.89], [1.67, 8.33, 6.73], [2.77, 8.87, 2.41], [7.25, 6.96, 1.49], [4.82, 1.47, 6.54], [10.36, 3.0, 5.45], [6.46, 0.18, 3.51], [4.56, 3.77, 5.29], [9.57, 7.45, 0.24], [2.57, 2.89, 6.72], [10.03, 11.09, 11.32], [3.2, 11.52, 2.25], [5.15, 6.19, 8.86], [2.95, 6.52, 2.68], [1.0, 9.65, 4.86], [9.51, 10.99, 3.03], [5.27, 6.9, 3.68], [6.0, 1.97, 10.08], [3.67, 2.23, 3.72], [10.86, 5.85, 1.52], [0.71, 9.69, 0.0], [6.7, 4.19, 9.61], [2.58, 7.97, 10.59], [10.82, 3.96, 3.35], [2.81, 2.35, 1.23], [1.64, 2.4, 10.43], [4.78, 8.3, 9.84], [7.68, 6.39, 4.75], [0.43, 3.44, 1.02], [10.89, 9.56, 6.91], [10.7, 0.05, 5.04], [9.9, 5.07, 6.46], [9.98, 9.13, 4.46], [10.03, 1.72, 3.47], [5.03, 9.81, 1.31], [6.22, 7.56, 6.19], [3.1, 10.02, 9.66], [9.3, 3.87, 1.2], [0.52, 4.04, 6.72], [8.21, 0.46, 10.13], [2.89, 0.68, 8.8], [4.49, 10.04, 3.93], [0.32, 7.08, 11.33], [7.05, 0.0, 1.24], [0.73, 0.76, 0.74], [7.48, 3.12, 0.0], [5.32, 1.48, 1.84], [7.47, 9.18, 0.23], [6.14, 10.78, 5.88], [0.77, 2.08, 7.99], [8.76, 6.98, 7.15], [4.43, 4.36, 3.02], [5.09, 6.03, 1.18], [6.58, 0.33, 8.16]], "Si": [[5.43, 0.08, 7.06], [8.34, 8.1, 1.07], [10.77, 4.25, 1.76], [4.46, 5.93, 2.67], [1.0, 8.36, 10.64], [6.48, 7.51, 4.55], [0.12, 11.17, 11.25], [5.86, 4.81, 8.37], [6.33, 10.29, 0.44], [1.46, 1.32, 9.24], [3.85, 10.05, 2.44], [0.27, 8.36, 7.58], [1.37, 2.25, 0.5], [6.66, 0.53, 9.74], [4.17, 2.94, 6.63], [11.01, 10.01, 5.36], [6.01, 10.39, 4.35], [7.43, 6.44, 6.4], [3.74, 1.53, 2.26]]}}, "density": {"method": "The volume that VASP's r²SCAN+rVV10 gave after the learned potential's quench.", "known_error": "It was 4% from the measured density (root mean square) in 45 oxide glasses and dense films.", "g_per_cm3": 1.92}, "thermal_conductivity": {"method": "Calculated by the harmonic theory of Allen and Feldman, in r²SCAN+rVV10 without spin, by our plane-wave PAW DFT code. That relaxed the cell's atoms again at its volume, to 0.003 eV/Å, and found its force constants by perturbation theory, at 500 eV and Γ. They were interpolated to 4×4×4 wavevectors, with the long-ranged forces of the Born charges. A mode's diffusivity sums its couplings to the others by the heat flux, and we gave that sum's delta function a Gaussian's standard deviation of 1.8 meV, which is four spacings of the lower half of the modes. The modes have Bose–Einstein statistics, and the structure is frozen at every temperature. Anharmonicity, the long free paths of sound waves, any electrons' heat and a film's interfaces are left out.", "known_error": "It usually reads low, and it failed its check on films. For about 55 bulk oxide glasses at room temperature, it gave a median 0.8 of the measured value, and 0.65 to 1.1 for eight in ten. About a quarter of those were measured as diffusivities, which we multiplied by our own heat capacities. For 19 oxide and nitride films the median was 0.8 too, but that range was 0.5 to 1.6, and it predicted the changes between one laboratory's films no better than assuming none. In–Zn and In–Ga–Zn oxides read 0.45 to 0.75, and no oxide of Hf or Zr could be checked. Other temperatures are nearly unchecked, and the cold values can be much lower still, as Si₃N₄'s was at 100 K.", "at_300_k_w_per_m_k": 0.636, "along_x_y_and_z_at_300_k_w_per_m_k": [0.547, 0.722, 0.639], "by_temperature_w_per_m_k": {"100 K": 0.322, "150 K": 0.433, "200 K": 0.518, "250 K": 0.583, "300 K": 0.636, "400 K": 0.715, "500 K": 0.77, "600 K": 0.809}}, "dielectric_response": {"method": "Perturbation theory in r²SCAN+rVV10 by our DFT code, on a shifted 2×2×2 mesh, with the ions' part from the harmonic modes at Γ. One soft mode can dominate that part in a cell.", "known_error": "These weren't themselves checked against measurements. In 356 oxide cells both constants were a median 2% above those of a method in VASP, whose static constant erred by about 25% against measured oxides. That one was 1.6 to 1.8 times too high for five of nine films with much La or Zr, and only 0.4 to 0.6 of the four highest measured constants, those of Nb₂O₅, SrTa₂O₆, LaLuO₃ and a bismuth borate.", "electronic_dielectric_constant": 2.05, "static_dielectric_constant": 3.31, "mean_born_charges_e": {"B": 2.21, "O": -1.54, "Si": 3.18}}, "run_times": ["r²SCAN+rVV10 relaxation, perturbation theory with a field and Allen–Feldman sums in our DFT code (102 atoms): 461 s on 16 vCPUs (AMD EPYC)."]}